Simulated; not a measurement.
{"formula": "Y12InAl7", "space_group": "I4/mcm", "property": "relaxed structure and formation energy", "method": {"name": "r²SCAN", "program": "dft", "known_error": "On alloys and other crystals with few anions or none in our tests, it missed measured formation enthalpies by 0.05 eV per atom and volumes by 1.5% on average. Its competing phases and elements may have used any of our builds. Put on one zero, their energies agreed within 0.13 meV per atom in nine of ten, but about one magnetic run in fifty ended in another state."}, "notes": ["A learned potential took the relaxation's first steps, and DFT finished it. No distortion of lower symmetry was looked for, except any that an order of spins or orbitals brings, so the crystal may be unstable against one.", "The hull is built from a list of measured and predicted phases of these elements, in the same method. Most of those were relaxed by a learned potential and then loosely by DFT, which in a few left the potential's cell as it was.", "In our tests the cohesive energies of 22 transition metals missed by 0.4 eV per atom on average, and a compound carries its elements' errors in proportion.", "The states at the Fermi level are averaged over about 0.1 eV.", "A label such as Y1 counts that element's sites, in the structure's order.", "The formation energy is relative to hcp Y (ferromagnetic in r²SCAN, unlike the real metal; the moments lower that metal by about 40 meV per Y atom), tetragonal In and fcc Al.", "Our list of phases has no other structure of this formula, so none was compared."], "values": {"formation_energy_eV_per_atom": -0.432, "energy_above_hull_meV_per_atom": 0, "cohesive_energy_eV_per_atom": 4.28, "band_gap_eV": 0.0, "states_at_fermi_level_per_eV_per_atom": 0.52, "unenhanced_sommerfeld_coefficient_mJ_per_K2_per_mol_of_atoms": 1.23, "density_g_per_cm3": 4.24, "volume_Å3_per_atom": 26.82, "magnetic_order": "none", "dimensions_of_bonding": 3, "is_polar": false, "nearest_neighbours_Å": {"Al–Al": 2.79, "Y–Al": 2.99, "Y–In": 3.31}, "neighbours": {"Y1": "6 Al (2 at 2.99, 2 at 3.11 and 2 at 3.79 Å) and 7 Y (1 at 3.13, 4 at 3.57 and 2 at 3.63 Å)", "Y2": "5 Al (2 at 3.10, 2 at 3.43 and 1 at 3.59 Å) and 10 Y (2 at 3.63, 4 at 3.79 and 4 at 3.80 Å)", "Y3": "5 Al at 3.05 to 3.35 Å, 1 In at 3.31 Å and 7 Y at 3.57 to 3.83 Å", "In": "8 Y at 3.31 Å [cube]", "Al1": "8 Y at 3.08 Å [square antiprism]", "Al2": "9 Y (6 at 2.99 to 3.05 and 3 at 3.43 to 3.59 Å)", "Al3": "1 Al at 2.79 Å and 9 Y (8 at 3.10 to 3.35 and 1 at 3.79 Å)"}, "shortest_distances_of_other_pairs_Å": {"In–Al": 3.84}, "lowest_mixture_of_other_formulas": [{"formula": "Y3Al2", "space_group": "I4/mcm", "share_of_atoms": 0.5, "formation_energy_eV_per_atom": -0.4, "structure_is_by_analogy": true}, {"formula": "Y5InAl2", "space_group": "I4/mcm", "share_of_atoms": 0.4, "formation_energy_eV_per_atom": -0.451, "structure_is_from": "Alexandria"}, {"formula": "YAl", "space_group": "Pbcm", "share_of_atoms": 0.1, "formation_energy_eV_per_atom": -0.479, "structure_is_by_analogy": true}], "energy_above_that_mixture_meV_per_atom": -3}, "structure": {"cell": {"a": 11.819, "c": 15.362}, "sites": [["Y", "8g", 0, 0.5, 0.1482], ["Y", "8h", 0.1692, 0.6692, 0], ["Y", "32m", 0.0659, 0.2052, 0.1377], ["In", "4c", 0, 0, 0], ["Al", "4a", 0, 0, 0.25], ["Al", "8h", 0.3838, 0.8838, 0], ["Al", "16l", 0.1795, 0.6795, 0.2013]], "relaxed_in": "r²SCAN", "before_relaxation": {"source": "a guess, made by putting other elements into another crystal's structure, and relaxing or resizing it with learned potentials", "space_group": "I4/mcm", "cell": {"a": 11.819, "c": 15.384}, "sites": [["Y", "8g", 0, 0.5, 0.1464], ["Y", "8h", 0.1696, 0.6696, 0], ["Y", "32m", 0.0667, 0.2045, 0.1377], ["In", "4c", 0, 0, 0], ["Al", "4a", 0, 0, 0.25], ["Al", "8h", 0.382, 0.882, 0], ["Al", "16l", 0.1777, 0.6777, 0.2016]]}}, "notes_on_the_results": {"notes": ["The relaxed crystal is itself among the listed phases, one built by analogy with a form of Ho₁₂Pt₇In.", "No lower state came from starting with parallel spins."]}, "run_times": {"relaxation_and_ground_state": ["The learned potential PET-MAD, first guess at the structure, which DFT may not use (40 atoms): 11 s on 4 vCPUs (AMD EPYC).", "r²SCAN single point (40 atoms, 2×2×2 k-mesh, spin-polarised): 47 s on 4 vCPUs (AMD EPYC).", "r²SCAN single point, 4 runs (40 atoms): from 12 s (5×5×5 k-mesh) to 58 s (75 k-points, spin-polarised, light settings) on 16 vCPUs, summing to 2.2 min.", "r²SCAN relaxation (40 atoms, 75 k-points, 6 steps): 22 s on 16 vCPUs (AMD EPYC).", "r²SCAN single point with band energies (40 atoms, 75 k-points, bands at 37 k-points): 33 s on 16 vCPUs (Intel Xeon).", "Together these used 54 vCPU-minutes."]}}